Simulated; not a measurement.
{"formula": "PtAg3", "space_group": "Pm-3m", "property": "core-level shift in X-ray photoemission", "of": {"line": "Ag 3d", "reference": "silver, in space group 225"}, "method": {"name": "r²SCAN without spin–orbit coupling, with a core electron lifted to the Fermi level on one atom in a supercell of 32 atoms, and the valence electrons relaxed (ΔSCF). Our own script subtracts the reference crystal's result", "program": "VASP 6.6.1", "known_error": "In our tests on 43 lines of metals it missed the measured shifts by 0.3 eV on average, and Pd's and Pt's in intermetallics were about 0.6 too high."}, "notes": ["A positive shift is a higher binding energy than the reference's. The initial-state part is from the level's depth in the ground state, and the screening part is positive where the hole is screened less well than in the reference. Satellites, vibrations and surfaces are left out.", "The level's depth is from the crystal's own cell, and the screening part from two runs of the supercell with the same settings, with the hole and without. There the hole's atom is a species of its own, and the others may have softer PAW files.", "The reference was calculated at its measured structure."], "caution": "The crystal's structure or ground state is in some doubt; see the notes after the results.", "values": {"binding_energy_from_the_fermi_level_eV": 367.83, "binding_energy_shift_eV": -0.47, "initial_state_part_eV": -0.48, "screening_part_eV": 0.01, "counted_from": "the Fermi level", "reference_counted_from": "the Fermi level"}, "structure": {"cell": {"a": 4.051}, "sites": [["Pt", "1a", 0, 0, 0], ["Ag", "3c", 0, 0.5, 0.5]], "relaxed_in": "r²SCAN", "starting_structure": "a calculated one from the Materials Project"}, "ground_state": {"method": "r²SCAN", "program": "our DFT code", "energy_above_hull_meV_per_atom": 27, "magnetic_order": "none"}, "notes_on_the_results": {"notes": ["The remaining notes are on the crystal's structure and ground state.", "Learned potentials relaxed some other structures of this formula and put them higher, and DFT didn't calculate them, so one may still be lower."]}, "run_times": {"this_property": ["VASP, r²SCAN ground state with its core levels, 2 runs: 19 s (1 atom, 23×23×23 k-mesh) and 48 s (4 atoms, 3,456 k-points) on 16 vCPUs (AMD EPYC).", "VASP, r²SCAN ΔSCF core-level binding energy from a ground state and a core-hole run, 2 runs: 3.0 min (27 atoms, 4×4×4 k-mesh) and 5.0 min (32 atoms, 54 k-points) on 16 vCPUs (AMD EPYC).", "Together these used 2.4 vCPU-hours.", "Its runs, timed or not, include those on its reference."]}}